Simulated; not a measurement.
{"material": "Co(0001) on HfGeO₄(001) (scheelite structure)", "family": "metal films on oxides and halides", "design": {"metal": "Co(0001)", "substrate": "HfGeO4(001)"}, "interface": "Co(0001) on HfGeO₄(001) (scheelite structure)", "metal_structure": "hcp", "model": "A clean film on a clean face, at 0 K. It is strained to a common cell with at least six of its atoms to a layer, and never to a smaller one or a multiple of that, even where the two lattices match, so it usually meets the face at many different sites. The work of adhesion is the work to part them, or twice the metal's surface energy if that is less. The contact angle follows from it by the Young–Dupré equation.", "method": "r²SCAN+rVV10 with PAW at 450 eV, in the DFT code. The learned potential PET-MAD searched for the face's reconstruction and the film's placing, and DFT relaxed the lowest that it found, with the ceramic's lower half held and the film's outer layers rigid. There is no dipole correction. Each material's crystal and surface energy, and an insulator's band edges, were calculated once beforehand, and aren't among this design's timed runs.", "check_against_measurements": {"summary": "The work of adhesion was compared with published wetting, mostly read at second hand (Harding 1970, Ogino 1973, Li 1992, Gladkikh 2015, and others). Nearly all is of liquid drops, whose works were divided by 0.78, the median ratio of the liquids' measured tensions to the calculated surface energies. On 46 pairs, changes were 0.73 J/m² off, against 0.84 for predicting none, but changes of substrate alone were no better than predicting none, and Fe, Co and Ni on silica came out about 1 J/m² too low. So the least change is supported only for a change of metal. A single contact angle, fitted to all pairs, does better, at 0.60. Pairs that reacted in the laboratory were left out, though some are allowed here, such as Ti on MgO. The angle was not scored, and the height and the barrier are unchecked. Three pairs that were found later, on Y₂O₃ and BaTiO₃, were missed by 0.4 to 0.6 J/m², and leave those figures nearly as they are. Only 16 of the listed crystals were compared, so the rest are unchecked, as are films of Sb, Bi and compounds.", "properties": {"work of adhesion": {"bar": "missed, with an error in a change of 0.73 J/m² where at most 0.45 was allowed, and 73% of signs right where 80% were needed", "least_change_taken_as_resolved": "0.8 J/m²"}}, "failed": {"a work of adhesion's change between two substrates": "an error in a change of 0.68 J/m², against a bar of 0.45 and 0.60 for predicting no change"}}, "warnings": ["The pair was screened for reactions by a potential with no spin, which can miss this metal's."], "caution": "Some of these results are doubtful; see the notes after them.", "work_of_adhesion_J_per_m2": 1.26, "work_to_part_J_per_m2": 1.26, "work_to_part_before_sides_relax_J_per_m2": 2.93, "work_to_part_by_PET_MAD_J_per_m2": 1.41, "given_back_as_sides_relax_J_per_m2": {"film": 0.17, "ceramic": 1.49}, "contact_angle_degrees": 120, "metal_surface_energy_J_per_m2": 2.55, "ceramic_surface_energy_mean_of_both_faces_J_per_m2": 1.44, "first_layer_above_highest_ceramic_atom_angstrom": 1.37, "first_layer_to_nearest_ceramic_atom": {"Co–O": {"least_angstrom": 1.91, "mean_angstrom": 2.4, "film_atoms": 14, "film_atoms_near_the_least": 8, "near_means_within_angstrom": 0.35}, "Co–Hf": {"least_angstrom": 3.06, "mean_angstrom": 3.63, "film_atoms": 14, "film_atoms_near_the_least": 4, "near_means_within_angstrom": 0.35}, "Co–Ge": {"least_angstrom": 2.42, "mean_angstrom": 3.24, "film_atoms": 14, "film_atoms_near_the_least": 2, "near_means_within_angstrom": 0.35}}, "in_the_top_angstrom_of_a_cell_of_the_bare_face": "2 O, 1 Ge and 1 Hf", "area_angstrom2": 70.4, "film_principal_strains": [0.0197, -0.062], "angle_as_laid_between_film_shortest_in_plane_bond_and_face_shortest_repeat_degrees": 0.0, "k_mesh": [5, 2, 1], "electron_barrier_with_HSE06_edges_eV": 2.33, "ceramic_HSE06_gap_on_its_mesh_eV": 6.27, "barrier_range_over_the_middle_atoms_eV": 0.3, "barrier_definition": "The bulk's HSE06 conduction edge, lined up on the electrostatic potential at the slab's middle atoms, less the slab's r²SCAN+rVV10 Fermi level. The range is the span of those atoms' line-ups. That span is between single sites of a thin, relaxed slab, and isn't the mean's error. In 173 test designs the innermost atoms alone moved the mean by at most about 0.25 eV.", "bulk_HSE06_and_r2SCAN_edges_seconds_on_16_CPUs": 67, "crystals": ["HfGeO₄ is indexed in I41/a, with a = 4.846 Å, c = 10.479 Å, as DFT relaxed it. It started from the Crystallography Open Database's entry 1001684, which PET-MAD relaxed first."], "structure_relaxed_by_PET_MAD": {"cell_angstrom": [[4.846, 0.0, 0.0], [0.0, 14.537, 0.0], [0.0, 0.0, 28.446]], "elements": ["O", "O", "O", "O", "O", "O", "Hf", "Hf", "Hf", "Ge", "Ge", "Ge", "O", "O", "O", "O", "O", "O", "O", "O", "O", "O", "O", "O", "Ge", "Ge", "Ge", "Hf", "Hf", "Hf", "O", "O", "O", "O", "O", "O", "O", "O", "O", "O", "O", "O", "Hf", "Hf", "Hf", "Ge", "Ge", "Ge", "O", "O", "O", "O", "O", "O", "O", "O", "O", "O", "O", "O", "Hf", "Hf", "Hf", "Ge", "Ge", "Ge", "O", "O", "O", "O", "O", "O", "Co", "Co", "Co", "Co", "Co", "Co", "Co", "Co", "Co", "Co", "Co", "Co", "Co", "Co", "Co", "Co", "Co", "Co", "Co", "Co", "Co", "Co", "Co", "Co", "Co", "Co", "Co", "Co", "Co", "Co", "Co", "Co", "Co", "Co", "Co", "Co", "Co", "Co", "Co", "Co", "Co", "Co", "Co", "Co", "Co", "Co", "Co", "Co", "Co", "Co", "Co", "Co", "Co", "Co", "Co", "Co"], "positions_angstrom": [[1.046, 1.183, 5.5], [1.046, 6.029, 5.5], [1.046, 10.874, 5.5], [3.799, 3.662, 5.5], [3.799, 8.507, 5.5], [3.799, 13.353, 5.5], [2.423, 4.845, 6.467], [2.423, 9.691, 6.467], [2.423, 14.537, 6.467], [0.0, 2.422, 6.219], [0.0, 7.268, 6.219], [0.0, 12.114, 6.219], [1.24, 3.304, 7.172], [1.24, 8.15, 7.172], [1.24, 12.995, 7.172], [3.606, 1.541, 7.172], [3.606, 6.387, 7.172], [3.606, 11.232, 7.172], [3.52, 4.006, 8.188], [3.52, 8.852, 8.188], [3.52, 13.697, 8.188], [1.326, 0.839, 8.188], [1.326, 5.685, 8.188], [1.326, 10.53, 8.188], [4.846, 14.537, 9.004], [4.846, 4.846, 9.004], [4.846, 9.691, 9.004], [2.423, 2.423, 9.004], [2.423, 7.268, 9.004], [2.423, 12.114, 9.004], [4.01, 1.3, 9.866], [4.01, 6.145, 9.866], [4.01, 10.991, 9.866], [0.836, 3.546, 9.866], [0.836, 8.392, 9.866], [0.836, 13.237, 9.866], [1.61, 1.334, 10.838], [1.572, 6.168, 10.839], [1.576, 10.995, 10.766], [3.276, 3.528, 10.806], [3.236, 8.362, 10.865], [3.275, 13.223, 10.749], [4.872, 2.452, 11.654], [4.834, 7.268, 11.667], [4.844, 12.104, 11.574], [2.516, 14.566, 11.588], [2.438, 4.847, 11.612], [2.327, 9.66, 11.634], [3.871, 0.805, 12.43], [3.753, 5.67, 12.457], [3.576, 10.57, 12.518], [1.183, 4.012, 12.536], [0.967, 8.894, 12.466], [1.262, 13.651, 12.463], [1.282, 1.602, 13.603], [1.123, 6.527, 13.65], [1.036, 11.276, 13.387], [3.779, 3.165, 13.489], [3.606, 8.05, 13.7], [3.782, 12.979, 13.352], [5.012, 14.51, 14.118], [4.839, 4.882, 14.111], [4.668, 9.712, 14.207], [2.615, 2.334, 14.624], [2.352, 7.275, 14.808], [2.414, 12.127, 14.08], [0.755, 3.874, 15.734], [1.443, 8.968, 15.064], [1.55, 13.326, 15.079], [3.481, 0.806, 15.096], [3.228, 5.524, 15.077], [3.313, 11.041, 15.155], [3.166, 15.471, 16.977], [5.541, 15.485, 17.117], [4.472, 17.593, 17.034], [3.416, 19.756, 16.947], [6.93, 17.565, 16.745], [5.823, 19.7, 17.072], [4.793, 21.752, 17.104], [3.781, 23.79, 17.142], [7.205, 21.757, 17.134], [6.175, 23.798, 16.914], [5.18, 25.882, 17.122], [4.162, 27.955, 17.151], [7.663, 25.85, 16.992], [6.55, 27.937, 16.98], [4.317, 14.836, 19.003], [6.757, 14.818, 18.951], [5.695, 16.916, 18.974], [4.615, 18.959, 18.99], [3.234, 16.889, 18.893], [7.07, 18.958, 18.945], [6.006, 21.032, 19.003], [5.013, 23.133, 18.98], [3.602, 21.034, 18.996], [7.405, 23.126, 19.017], [6.398, 25.195, 18.94], [5.359, 27.288, 19.007], [3.967, 25.206, 19.004], [7.739, 27.249, 18.965], [3.112, 15.511, 20.942], [5.535, 15.511, 20.942], [4.496, 17.587, 20.942], [3.458, 19.664, 20.942], [6.919, 17.587, 20.942], [5.881, 19.664, 20.942], [4.842, 21.741, 20.942], [3.804, 23.817, 20.942], [7.265, 21.741, 20.942], [6.227, 23.817, 20.942], [5.188, 25.894, 20.942], [4.15, 27.971, 20.942], [7.611, 25.894, 20.942], [6.573, 27.971, 20.942], [4.266, 14.818, 22.946], [6.688, 14.818, 22.946], [5.65, 16.895, 22.946], [4.612, 18.972, 22.946], [3.227, 16.895, 22.946], [7.034, 18.972, 22.946], [5.996, 21.048, 22.946], [4.958, 23.125, 22.946], [3.573, 21.048, 22.946], [7.381, 23.125, 22.946], [6.342, 25.202, 22.946], [5.304, 27.279, 22.946], [3.919, 25.202, 22.946], [7.727, 27.279, 22.946]]}, "structure_relaxed_by_DFT": {"cell_angstrom": [[4.846, 0.0, 0.0], [0.0, 14.537, 0.0], [0.0, 0.0, 28.446]], "elements": ["O", "O", "O", "O", "O", "O", "Hf", "Hf", "Hf", "Ge", "Ge", "Ge", "O", "O", "O", "O", "O", "O", "O", "O", "O", "O", "O", "O", "Ge", "Ge", "Ge", "Hf", "Hf", "Hf", "O", "O", "O", "O", "O", "O", "O", "O", "O", "O", "O", "O", "Hf", "Hf", "Hf", "Ge", "Ge", "Ge", "O", "O", "O", "O", "O", "O", "O", "O", "O", "O", "O", "O", "Hf", "Hf", "Hf", "Ge", "Ge", "Ge", "O", "O", "O", "O", "O", "O", "Co", "Co", "Co", "Co", "Co", "Co", "Co", "Co", "Co", "Co", "Co", "Co", "Co", "Co", "Co", "Co", "Co", "Co", "Co", "Co", "Co", "Co", "Co", "Co", "Co", "Co", "Co", "Co", "Co", "Co", "Co", "Co", "Co", "Co", "Co", "Co", "Co", "Co", "Co", "Co", "Co", "Co", "Co", "Co", "Co", "Co", "Co", "Co", "Co", "Co", "Co", "Co", "Co", "Co", "Co", "Co"], "positions_angstrom": [[1.046, 1.183, 5.5], [1.046, 6.029, 5.5], [1.046, 10.874, 5.5], [3.799, 3.662, 5.5], [3.799, 8.507, 5.5], [3.799, 13.353, 5.5], [2.423, 4.845, 6.467], [2.423, 9.691, 6.467], [2.423, 14.537, 6.467], [0.0, 2.422, 6.219], [0.0, 7.268, 6.219], [0.0, 12.114, 6.219], [1.24, 3.304, 7.172], [1.24, 8.15, 7.172], [1.24, 12.995, 7.172], [3.606, 1.541, 7.172], [3.606, 6.387, 7.172], [3.606, 11.232, 7.172], [3.52, 4.006, 8.188], [3.52, 8.852, 8.188], [3.52, 13.697, 8.188], [1.326, 0.839, 8.188], [1.326, 5.685, 8.188], [1.326, 10.53, 8.188], [4.846, 14.537, 9.004], [4.846, 4.846, 9.004], [4.846, 9.691, 9.004], [2.423, 2.423, 9.004], [2.423, 7.268, 9.004], [2.423, 12.114, 9.004], [4.01, 1.3, 9.866], [4.01, 6.145, 9.866], [4.01, 10.991, 9.866], [0.836, 3.546, 9.866], [0.836, 8.392, 9.866], [0.836, 13.237, 9.866], [1.612, 1.328, 10.82], [1.563, 6.162, 10.821], [1.573, 10.994, 10.753], [3.278, 3.528, 10.793], [3.237, 8.361, 10.853], [3.281, 13.232, 10.739], [4.874, 2.45, 11.684], [4.836, 7.265, 11.71], [4.841, 12.105, 11.599], [2.51, 14.565, 11.606], [2.431, 4.844, 11.611], [2.332, 9.663, 11.634], [3.882, 0.789, 12.418], [3.741, 5.666, 12.432], [3.589, 10.569, 12.49], [1.19, 4.006, 12.534], [0.963, 8.909, 12.441], [1.242, 13.638, 12.422], [1.36, 1.532, 13.576], [1.095, 6.528, 13.621], [1.054, 11.278, 13.39], [3.824, 3.137, 13.485], [3.595, 8.069, 13.693], [3.756, 12.978, 13.36], [5.027, 14.508, 14.092], [4.817, 4.877, 14.11], [4.661, 9.722, 14.186], [2.645, 2.324, 14.688], [2.334, 7.266, 14.834], [2.418, 12.117, 14.141], [0.546, 4.024, 15.828], [1.409, 8.959, 15.025], [1.531, 13.334, 15.079], [3.639, 0.84, 15.19], [3.189, 5.549, 15.025], [3.336, 11.026, 15.181], [3.055, 15.541, 17.195], [5.452, 15.539, 17.344], [4.394, 17.657, 17.266], [3.346, 19.782, 16.996], [6.802, 17.602, 16.889], [5.806, 19.765, 17.296], [4.721, 21.81, 17.258], [3.654, 23.844, 17.331], [7.129, 21.817, 17.287], [6.046, 23.87, 16.89], [5.136, 25.91, 17.339], [4.05, 28.0, 17.382], [7.585, 25.911, 17.162], [6.461, 27.981, 17.088], [4.298, 14.844, 19.268], [6.733, 14.801, 19.181], [5.719, 16.931, 19.203], [4.649, 18.983, 19.22], [3.24, 16.89, 19.189], [7.109, 18.965, 19.079], [6.032, 21.044, 19.313], [5.028, 23.141, 19.184], [3.599, 21.024, 19.172], [7.412, 23.116, 19.254], [6.402, 25.175, 19.154], [5.362, 27.301, 19.242], [3.963, 25.216, 19.254], [7.729, 27.256, 19.213], [2.999, 15.542, 21.286], [5.422, 15.542, 21.286], [4.384, 17.618, 21.286], [3.345, 19.695, 21.286], [6.806, 17.618, 21.286], [5.768, 19.695, 21.286], [4.73, 21.772, 21.286], [3.691, 23.849, 21.286], [7.152, 21.772, 21.286], [6.114, 23.849, 21.286], [5.076, 25.925, 21.286], [4.037, 28.002, 21.286], [7.499, 25.925, 21.286], [6.46, 28.002, 21.286], [4.153, 14.85, 23.289], [6.576, 14.85, 23.289], [5.537, 16.926, 23.289], [4.499, 19.003, 23.289], [3.114, 16.926, 23.289], [6.922, 19.003, 23.289], [5.883, 21.08, 23.289], [4.845, 23.156, 23.289], [3.461, 21.08, 23.289], [7.268, 23.156, 23.289], [6.23, 25.233, 23.289], [5.191, 27.31, 23.289], [3.807, 25.233, 23.289], [7.614, 27.31, 23.289]]}, "notes_on_the_results": {"warnings": ["The ceramic's top, from which the height is taken, is at its highest O, and 0.68 Å above the bare face's. Of the atoms in its outer 1 Å, 1 of 6 O has risen by 0.68 Å, 2 of 3 Ge have risen by 0.26 to 0.40 Å, 2 of 6 O have sunk by 0.12 Å and 1 of 3 Ge has sunk by 0.29 Å. The rest have kept their heights within 0.1 Å."]}, "run_times": ["search of a film's placings with PET-MAD (128 atoms): 104 s on 16 vCPUs (AMD EPYC).", "r²SCAN+rVV10 relaxation of a slab (128 atoms): 660 s on 60 vCPUs (AMD EPYC).", "r²SCAN+rVV10 relaxation of a slab, 4 runs (56 to 72 atoms): 150 to 1,279 s each on 16 vCPUs (AMD EPYC).", "r²SCAN+rVV10 levels of a slab (128 atoms): 112 s on 60 vCPUs (Intel Xeon)."]}